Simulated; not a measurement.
{"formula": "NbFe2", "space_group": "P6_3/mmc", "property": "magnetic ground state among collinear orders", "method": {"name": "r²SCAN", "program": "dft", "known_error": "On metals of V to Ni other than oxides and halides in our tests, it told rightly whether a magnet has a net moment or is an antiferromagnet in 82 of 96, made strong magnets' net moments 14% too large on average, and gave moments to 13 of 22 that have no magnetic order."}, "notes": ["The moments are spins alone, and a site's is that within a sphere whose radius is about 0.4 of its atom's shortest bond.", "A label such as Fe1 counts that element's sites, in the structure's order.", "The polarisation is averaged over about 0.1 eV.", "Moments that are too large can reverse the polarisation's sign, as they do in iron.", "r²SCAN puts the magnetic metals Cr, Fe and Co too low in energy beside many of their compounds, so one that has been made can seem unstable, most of all where that element is among its competing phases.", "In our tests r²SCAN made most magnetic metals' net moments too large, a few by over half. A weak moment can be several times too large, and even a large one may not be real."], "caution": "Some of these results are doubtful; see the notes after them.", "values": {"magnetic_order": "ferromagnetic", "kind_of_order_is_decided_in_this_method": true, "net_moment_μB_per_formula_unit": 4.44, "magnetisation_T": 1.26, "site_moments_μB": {"Nb": -0.28, "Fe1": 2.61, "Fe2": 2.54}, "spin_polarisation_at_fermi_level_percent": 44, "list_of_orders": [{"order": "parallel spins", "energy_meV_per_magnetic_atom": 0}, {"order": "spins opposed in 2/3 of the Fe2–Fe2 pairs at 2.41 Å and none of the Fe1–Fe2 pairs at 2.45 Å", "energy_meV_per_magnetic_atom": 34}, {"order": "spins opposed in none of the Fe2–Fe2 pairs at 2.41 Å and half of the Fe1–Fe2 pairs at 2.45 Å", "energy_meV_per_magnetic_atom": 39}]}, "structure": {"cell": {"a": 4.889, "c": 7.955}, "sites": [["Nb", "4f", "1/3", "2/3", 0.0568], ["Fe", "2a", 0, 0, 0], ["Fe", "6h", 0.8311, 0.6622, 0.25]], "relaxed_in": "r²SCAN", "starting_structure": "a calculated one from the Materials Project"}, "measured": ["The measured magnetic order is antiferromagnetic, a spin-density wave, at low temperature (quoted by Brando et al., arXiv:1606.09416, 2016).", "A real order can be non-collinear, or repeat over a longer distance than any of the few arrangements that are calculated."], "ground_state": {"method": "r²SCAN", "program": "dft", "energy_above_hull_meV_per_atom": 3}, "notes_on_the_results": {"notes": ["By their coarse meshes of k-points, the list's energies can be several meV off.", "The opposed moments on Nb are too small to count in the order's name, and over 0.5 μB they would make it ferrimagnetic.", "This is the lowest state found from ten collinear starts. The list's distances and energies, per Fe, are from rougher runs with fewer k-points, on the structure relaxed from parallel spins. With the two compared states relaxed and with the full k-points, the best other state lies 25 meV per Fe higher. The list leaves out further states, from +54 up."]}}